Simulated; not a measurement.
{"formula": "MgFe2O4", "space_group": "Imma", "property": "the optical frequencies, with the atoms that move in each", "method": {"name": "lattice dynamics at Γ, starting from the crystal as relaxed in LDA", "program": "our DFT code", "run_in": "LDA", "as_run": ["Our DFT code calculated the vibrations at Γ by perturbation theory in LDA, for the relaxed crystal, in its magnetic order."], "in_general": "The harmonic frequencies at the zone centre of the primitive cell are calculated in the ground state's own method and magnetic order, for a metal or an insulator. They leave out the longitudinal shift, anharmonicity and the rest of the zone, so they can't show that a crystal is stable. Against 15 or more crystals' measurements, r²SCAN's and HSE06's highest frequency was typically 2 or 3% off, more if soft. Our DFT code gives the force constants, or VASP the forces on displaced atoms, from which our own scripts take them. The scripts impose the crystal's symmetry and the acoustic sum rule, and find the modes.", "caveats": ["The ground state's runs didn't search the filling of the open d or f shell, so a state of lower energy, perhaps with a gap, may have been missed.", "The real crystal is a cubic spinel that is mostly inverse, with Mg and Fe mixed on the octahedral sites. This is an ordered model of the wholly inverse one, in Imma, whose a and b axes lie at 45° to the cube's."]}, "notes": ["Our DFT code calculated the vibrations at Γ by perturbation theory in LDA, for the relaxed crystal, in its magnetic order."], "structure": {"cell": {"a": 5.693, "b": 5.896, "c": 8.052}, "sites": [["Mg", "4a", 0, 0, 0], ["Fe", "4c", 0.25, 0.25, 0.25], ["Fe", "4e", 0, 0.25, 0.6232], ["O", "8h", 0, 0.0117, 0.2529], ["O", "8i", 0.2421, 0.25, 0.0186]], "relaxed_in": "LDA", "starting_structure": "a guess, made by putting its elements into the structure of NiFe2O4 from the Materials Project"}, "values": {"lowest_optical_vibration_at_Γ_in_cm⁻¹": 139, "highest_vibration_at_Γ_without_the_longitudinal_shift_in_cm⁻¹": 646}, "notes_on_the_results": {"notes": ["Optical vibrations at Γ in cm⁻¹, each with the element that has the largest share of its kinetic energy: 139 (82% Fe), 175 (67% Fe), 177 (74% Fe), 180 (58% Fe), 196 (56% Mg), 199 (100% O), 203 (89% Fe), 205 (83% Fe), 210 (82% Fe), 241 (41% Fe), 263 (48% Mg), 279 (65% Fe), 300 (89% O), 321 (100% O), 327 (76% O), 341 (100% O), 355 (100% O), 367 (51% Fe), 387 (61% Fe), 392 (74% O), 410 (60% Mg), 418 (95% O), 428 (55% O), 429 (75% O), 432 (55% O), 453 (72% O), 463 (53% Mg), 475 (80% Mg), 481 (96% O), 485 (86% O), 506 (88% O), 514 (90% O), 532 (95% O), 563 (87% O), 569 (84% O), 588 (84% O), 597 (85% O), 612 (100% O), 646 (94% O).", "Each element's frequency in cm⁻¹, if one of its atoms moved in every primitive cell, all in step, with the other atoms held, as a root mean square over sites and directions: Mg 368, Fe 285 and O 441. The root mean square of all the frequencies at Γ, with the three acoustic ones as zero, is 392 cm⁻¹."]}, "run_times": {"this_calculation": ["Our DFT code, LDA DFPT Γ-point phonons with their ground state (14 atoms, 9×9×9 k-mesh, spin-polarised): 86 min on 16 vCPUs (Intel Xeon)."]}}